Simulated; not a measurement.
{"formula": "Ca4PdIn", "space_group": "C2/c", "property": "plasma frequency and Fermi velocity", "method": {"name": "r²SCAN", "program": "The DFT code and BoltzTraP2 26.3.1", "known_error": "In our tests on 28 metals, its plasma frequencies missed the measured ones by 13% in the median and were mostly too high, most of all in the magnets Fe and FeSn, at 1.7 and 2.6 times the measured."}, "notes": ["BoltzTraP2 interpolated the bands from 3476 irreducible k-points. The sums over the Fermi surface are at 300 K, without spin–orbit coupling. The plasma frequency is Drude's, unscreened. All electrons are taken to have one mean free path λ, which isn't calculated. Correlations that make electrons heavier are left out."], "structure": {"cell": {"a": 9.228, "b": 13.995, "c": 6.06, "beta": 110.76}, "sites": [["Ca", "8f", 0.116, 0.1712, 0.0627], ["Ca", "8f", 0.2063, 0.4281, 0.3496], ["Pd", "4e", 0, 0.0015, 0.25], ["In", "4e", 0, 0.6318, 0.25]], "relaxed_in": "r²SCAN", "starting_structure": "a calculated one from the Alexandria database"}, "values": {"plasma_frequency_eV": 2.54, "rms_fermi_velocity_1e5_m_per_s": 3.5, "resistivity_times_mean_free_path_1e-16_ohm_m2": 28.8, "lowest_plasma_frequency_eV": 2.35, "highest_plasma_frequency_eV": 2.8, "resistivity_times_mean_free_path_along_best_axis_1e-16_ohm_m2": 24.7, "resistivity_times_mean_free_path_along_worst_axis_1e-16_ohm_m2": 33.4}, "ground_state": {"method": "r²SCAN", "program": "dft", "energy_above_hull_meV_per_atom": 56, "magnetic_order": "none"}, "notes_on_the_results": {"notes": ["The plasma frequency is 2.80 eV normal to the bc plane, 2.45 along b and 2.35 along c, with a root mean square of 2.54. On their own k-mesh, these sums have 0.62 states per eV and atom at the Fermi level.", "The resistivity times λ is 24.7 × 10⁻¹⁶ Ω m² at 4° from the normal to the bc plane, 29.6 along b and 33.4 at 4° from c, with a harmonic mean of 28.8."]}, "run_times": {"this_property": ["r²SCAN single point with band energies, 11 runs (12 atoms, 144 k-points): from 19 s (bands at 172 k-points) to 67 s (bands at 1,159 k-points) on 16 vCPUs (AMD EPYC), summing to 6.6 min.", "BoltzTraP2, band interpolation and Boltzmann transport, 4 runs (12 atoms): from 2 s (6 bands, 64 irreducible k-points) to 8 s (7 bands, 1,200 irreducible k-points) on 4 vCPUs (Intel Xeon), summing to 15 s.", "BoltzTraP2, band interpolation and Boltzmann transport (12 atoms, 7 bands, 3,476 irreducible k-points): 23 s on 32 vCPUs (AMD EPYC).", "Together these used 2.0 vCPU-hours."]}}